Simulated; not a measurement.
{"formula": "TlHgCl3", "space_group": "Pnma", "property": "relaxed structure and ground state", "method": {"name": "r²SCAN", "program": "VASP 6.6.1", "in_general": "The crystal is relaxed with density functional theory in VASP, a plane-wave PAW code, using r²SCAN, a meta-GGA functional, with spin. DFT starts from a learned potential's guess (PET-MAD or PET-OMat) where that lies near the starting structure, and from the starting structure too where the guess goes far. A few collinear magnetic orders are tried wherever a moment survives, and the relaxation keeps the starting symmetry unless such an order lowers it. All this is at 0 K, for perfectly ordered crystals, without zero-point energy, spin–orbit coupling, a Hubbard U or long-range dispersion forces. VASP gives the energies, forces and stresses, and our own optimiser moves the atoms and the cell, with the stress corrected for the finite cutoff.", "caveats": ["Spin–orbit coupling, which is left out, may narrow this gap. In our tests on 202 insulators with thallium, pooled over methods from PBE and r²SCAN to hybrids and G₀W₀, it took 0.15 eV off the gap in the median, and up to 1.0."]}, "values": {"volume_Å3_per_atom": 28.6, "density_g_per_cm3": 5.94, "formation_energy_eV_per_atom": -0.972, "cohesive_energy_eV_per_atom": 2.25, "band_gap_eV": 3.09, "least_direct_gap_eV": 3.09, "magnetic_order": "none"}, "structure": {"cell": {"a": 9.277, "b": 4.393, "c": 14.036}, "sites": [["Tl", "4c", 0.0465, 0.25, 0.1639], ["Hg", "4c", 0.3289, 0.25, 0.9535], ["Cl", "4c", 0.2302, 0.25, 0.7966], ["Cl", "4c", 0.3449, 0.25, 0.5168], ["Cl", "4c", 0.4539, 0.25, 0.1036]], "relaxed_in": "r²SCAN", "starting_structure": "a calculated one from the Materials Project", "before_relaxation": {"space_group": "Pnma", "cell": {"a": 9.248, "b": 4.37, "c": 14.073}, "sites": [["Tl", "4c", 0.048, 0.25, 0.1662], ["Hg", "4c", 0.3273, 0.25, 0.9534], ["Cl", "4c", 0.2277, 0.25, 0.7953], ["Cl", "4c", 0.3445, 0.25, 0.5162], ["Cl", "4c", 0.4571, 0.25, 0.1034]]}}, "notes_on_the_results": {"notes": ["Relaxed TlHgCl₃: space group Pnma, 20 atoms in the primitive cell, 28.60 Å³ per atom, 5.94 g/cm³", "Neighbours: Tl has 8 Cl at 3.15 to 3.55 Å [1 more Cl at 3.87 Å]. Hg has 6 Cl (2 at 2.39 to 2.40 and 4 at 2.87 to 3.09 Å, the nearest two 174° apart). Cl1 has 1 Hg at 2.39 Å and 4 Tl (2 at 3.42 and 2 at 3.55 Å). Cl2 has 2 Hg at 2.87 Å (100° apart) and 3 Tl (1 at 3.15 and 2 at 3.18 Å). Cl3 has 3 Hg (1 at 2.40 and 2 at 3.09 Å) and 1 Tl at 3.37 Å. The shortest Tl–Hg distance is 3.95 Å.", "Formation energy: −0.972 eV per atom, from hcp Tl (space group P6_3/mmc), solid Hg (space group R-3m) and Cl₂ molecules.", "Magnetism: no moments survive from a start with parallel spins.", "Band gap (r²SCAN): 3.09 eV, direct, at the zone-boundary point k = (0, 0, 0.5). The valence bands are as high at a point near k = (0.17, 0, 0.11), to within 0.01 eV. Spin–orbit coupling, which is left out, may narrow this gap. In our tests on 202 insulators with thallium, pooled over methods from PBE and r²SCAN to hybrids and G₀W₀, it took 0.15 eV off the gap in the median, and up to 1.0. Here k is in the reciprocal axes of the conventional cell."]}, "run_times": {"this_calculation": ["VASP, r²SCAN single point (20 atoms, 12 k-points, spin-polarised, light settings): 9.3 min on 4 vCPUs (AMD EPYC).", "The learned potential PET-OMat, finite-difference Hessian to precondition DFT's relaxation, 2 runs (20 atoms): 9 to 13 s each on 4 vCPUs.", "VASP, r²SCAN relaxation, 2 runs (20 atoms, 3 steps): 4.9 min (12 k-points) and 16 min (48 k-points) on 16 vCPUs.", "VASP, r²SCAN single point with band energies (20 atoms, 16 k-points, bands at 94 k-points): 20 min on 16 vCPUs (AMD EPYC).", "Together these used 12 vCPU-hours."]}}